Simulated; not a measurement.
{"formula": "MgAg5Au5", "space_group": "P-1", "property": "orbital make-up of the electronic states", "method": {"name": "r²SCAN, with Löwdin's projections of the states", "program": "our DFT code", "known_error": "In our tests on 61 crystals, our DFT code and VASP agreed within 0.05 eV on a centre and 1 point on a share nine times in ten, but another choice of orbitals often changes a share by 10 to 60% of itself, and typically moves a centre by 0.1 eV, or by 0.3 for an early metal's d and 0.7 for a metal's p."}, "notes": ["Our DFT code projects the states on free atoms' orbitals, made orthogonal by Löwdin's method, and our own script averages over energy, so counts and shares are approximate.", "A shell's centre is the mean energy of the middle 80% of its filled states, over all its element's atoms, and its marks are the means around their 10% and 90% points. Its count includes its share of the bonds, so a formally empty shell has one too.", "Energies are from the Fermi level, and states are counted down to −12 eV. A shell may have gaps between its marks, so its centre is a mean and needn't be a level. Weight in a distant band can pull a mark far out, and the centre too.", "Densities of states are of both spins, and are converged to about 5%, except beside narrow peaks and in dips. Those at the Fermi level are averaged over about 0.1 eV, so beside a steep edge they take in its tail.", "These states are calculated without spin–orbit coupling, which would split Au 5d."], "caution": "Some of these results are doubtful; see the notes after them.", "structure": {"cell": {"a": 5.589, "b": 5.657, "c": 6.749, "alpha": 76.35, "beta": 78.16, "gamma": 78.65}, "sites": [["Mg", "1a", 0, 0, 0], ["Ag", "1c", 0, 0.5, 0], ["Ag", "2i", 0.1448, 0.154, 0.3445], ["Ag", "2i", 0.3615, 0.7737, 0.6914], ["Au", "1d", 0.5, 0, 0], ["Au", "2i", 0.2332, 0.6525, 0.3004], ["Au", "2i", 0.2834, 0.2981, 0.673]], "relaxed_in": "r²SCAN", "starting_structure": "a calculated one from the Alexandria database"}, "values": {"filled_shells": {"Ag 4d": {"electrons_per_atom": 9.9, "centre_eV": -4.66, "lower_mark_eV": -6.1, "upper_mark_eV": -3.2}, "Au 5d": {"electrons_per_atom": 9.8, "centre_eV": -4.38, "lower_mark_eV": -6.2, "upper_mark_eV": -2.7}}, "states_at_the_fermi_level_per_eV_per_atom": 0.24, "mean_states_per_eV_per_atom_in_ranges_from_the_fermi_level": {"−1.5 to 0 eV": 0.26, "−0.3 to 0 eV": 0.24, "0 to 0.3 eV": 0.26, "0 to 1.5 eV": 0.28}, "shares_at_the_fermi_level_percent": {"Au 5d": 12, "Ag 4d": 6, "the rest": 82}, "states_at_the_fermi_level_per_eV_per_atom_of_its_element": {"Ag 4d": 0.034, "Au 5d": 0.064}}, "ground_state": {"method": "r²SCAN", "program": "our DFT code", "energy_above_hull_meV_per_atom": 99, "magnetic_order": "none"}, "notes_on_the_results": {"notes": ["Within 1.5 eV of the Fermi level the density of states, per eV and atom and averaged over about 0.1 eV, is highest (0.30) at −0.60 eV. Within 1.5 eV of the Fermi level it is lowest (0.22) at −1.40 eV.", "The rest of the states lies in shells that aren't named, such as most elements' outer s, or in no orbital, as between the atoms. At the Fermi level it is so large that the named shells are a poor description. Most metals' empty p shells aren't projected on, so their neighbours' counts and shares take in part of that weight."]}, "run_times": {"this_property": ["Our DFT code, r²SCAN single point with density of states (11 atoms, 294 k-points, 1,440-point k-mesh for the density of states): 93 s on 16 vCPUs (Intel Xeon)."]}}